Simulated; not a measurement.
{"formula": "CaTe2", "space_group": "Pa-3", "property": "point defect", "of": {"defect": "I on Te's site"}, "method": {"name": "r²SCAN+rVV10 supercell at one k-point, searched from several starting structures in PBEsol, corrected for its size, and set against HSE06's band edges", "program": "VASP 6.6.1, with our DFT code for the band edges and the permittivity, and pydefect 0.10.1 for the correction"}, "notes": ["Charges from +1 to −3 were calculated, in a supercell of 48 atoms whose images lie 13.0 Å apart. There, at one mean-value k-point, away from Γ, VASP relaxed 19 defect structures with PBEsol, and then, with r²SCAN+rVV10, the best at each charge that the defect held. A relaxation stops, often at its first step in the second functional, once it is predicted to gain under 4 meV more in the first or 8 meV in the second, and that gain is counted. One that runs out of steps may have up to 50 meV left. The size correction (after Kumagai and Oba) uses a static permittivity of 8.9.", "Only the nearest neighbours are listed, so longer bonds may be left out.", "The remaining notes are on the crystal's structure and ground state.", "The gap in r²SCAN+rVV10 is typically 20 to 30% too narrow, by our tests.", "With spin–orbit coupling a gap in r²SCAN+rVV10 is usually too narrow, so it needn't be nearer the real one than the gap without."], "caution": "Some of these results are doubtful; see the notes after them.", "values": {"stable_charges": null, "transition_levels": null, "formation_energy_with_fermi_level_at_valence_band_top_eV": null, "formation_energy_with_fermi_level_in_mid_gap_eV": null}, "structure": {"cell": {"a": 7.522}, "sites": [["Ca", "4a", 0, 0, 0], ["Te", "8c", 0.3937, 0.3937, 0.3937]], "relaxed_in": "r²SCAN+rVV10", "starting_structure": "a guess, made by putting other elements into another crystal's structure, and relaxing or resizing it with learned potentials"}, "ground_state": {"method": "r²SCAN+rVV10", "program": "our DFT code", "energy_above_hull_meV_per_atom": 86, "magnetic_order": "none"}, "notes_on_the_results": {"notes": ["The band edges are HSE06's, by our DFT code, 2.6 eV apart. Aligned by the mean electrostatic potential, HSE06's valence-band top lies 0.31 eV below r²SCAN+rVV10's, and its conduction-band bottom 0.26 eV above r²SCAN+rVV10's, whose gap is 2.02 eV with the supercell's settings. These values leave out spin–orbit coupling, which narrows the ground state's gap by 0.12 eV. Unless it is said below, a deep level stays put while those edges move, so its depth changes by that edge's shift.", "The defect's levels aren't settled, since at a charge of −3 the whole cell rearranged. Started from the same rearrangement, the perfect supercell gains nothing that matters in PBEsol, so the rearrangement is the defect's own, and reaches too far for this cell.", "The study goes on without counting those runs of the defect, so none of the numbers below is settled. That leaves no calculated state at a charge of −3, though one there may be stable. It may lie far lower, so any formation energy below may be far too high, and any charge beyond those that were calculated is a guess. As the Fermi level rises through the gap, the defect's charge goes from +1 to 0, then −1, then −2. (+1/0) lies 0.68 eV above the valence-band top and 1.91 eV below the conduction-band bottom. (0/−1) lies 1.29 eV above the valence-band top and 1.30 eV below the conduction-band bottom. (−1/−2) lies 2.24 eV above the valence-band top and 0.35 eV below the conduction-band bottom. A missing state could only deepen the donor level.", "At a charge of +1, it has 1 Te at 2.88 Å and 3 Ca at 3.33 Å, where Te had 1 Te at 2.77 Å and 3 Ca at 3.17 Å. At a charge of 0, with one unpaired electron and 66% of the atoms' spin on one Te, it has 3 Ca at 3.16 Å and 1 Te at 3.41 Å, where Te had 1 Te at 2.77 Å and 3 Ca at 3.17 Å. At a charge of −1, it has 3 Ca at 3.11 Å, where Te had 1 Te at 2.77 Å and 3 Ca at 3.17 Å (of which 1 Te is now 3.91 Å away), and one Te atom has moved 0.9 Å away from the defect's site. At a charge of −2, with one unpaired electron and 86% of the atoms' spin on two Te, it has 3 Ca at 3.09 to 3.14 Å, where Te had 1 Te at 2.77 Å and 3 Ca at 3.17 Å (of which 1 Te is now 3.93 Å away), and lies 0.3 Å off the site, and one Te atom has moved 0.9 Å away from the defect's site.", "Formation energy, not settled: 1.01 eV with the Fermi level in mid-gap (0.33 eV at the valence-band top and −0.64 eV at the conduction-band bottom), under the conditions of growth that favour the defect most, with chemical potentials, counted from the elements at 0 K, of −1.06 eV for I and 0.00 eV for Te, in equilibrium with I₂ gas at 1000 K and 1 bar and elemental Te. Where the energy is below zero, the defect would form until it had moved the Fermi level. These energies put the crystal 86 meV per atom above its competing phases of other formulas, so it is taken as level with them, which narrows the chemical potentials' range or fixes them.", "At a charge of 0 the defect can capture an electron from the conduction-band bottom, which frees 1.30 eV. Its luminescence isn't settled, since its levels aren't, so these numbers are only for information. The atoms then move, by 13.5 amu^½ Å in mass-weighted distance, and give 0.54 eV to phonons, so the emission peaks at 0.76 eV. Of that relaxation, 0.08 eV is the correction for the cell's size, mostly for the ions' polarisation beyond it. The motion and its forces are only those within the cell. By the forces that set off that motion, the phonons' mean energy is 13 meV, and so the Huang–Rhys factor is 41. That makes the band 0.20 eV wide at half its height in the cold, and 0.40 eV at 300 K. The two states' parabolas cross 0.27 eV up, which is the classical barrier to capture without light. Any error in HSE06's gap passes into these energies.", "At a charge of −3 at least one starting structure didn't settle, or rearranged the whole cell, and is left out.", "These further numbers aren't settled. A state at a charge of −3 isn't counted, since the whole cell rearranged. If it is counted, then by r²SCAN+rVV10's own states, at +1, 0, −1, −2 and −3, (−2/−3) lies 0.22 eV below the conduction-band bottom.", "The remaining notes are on the crystal's structure and ground state.", "Another structure of this formula, one built by analogy with a form of BaTe₂, in space group I4/mcm, lies 40 meV per atom below the crystal."], "on_the_method": {"known_error": "Twenty donors' levels were 0.15 eV from measured ones on average, but the seven deeper than 0.1 eV were 0.4 off and the worst 1.4; formation energies were 0.5 eV off for Schottky and Frenkel pairs, nearly all in halides, and a like calculation of neutral oxygen vacancies was 0.8 eV off."}}, "run_times": {"this_property": ["Our DFT code, r²SCAN single point, 2 runs (12 atoms): 3 s (3×3×3 k-mesh) and 4 s (5×5×5 k-mesh) on 4 vCPUs (AMD EPYC).", "Our DFT code, r²SCAN single point with band energies, 4 runs (12 atoms): from 5 s (3×3×3 k-mesh, bands at 17 k-points) to 7 s (54 k-points, bands at 4 k-points) on 4 vCPUs, summing to 25 s.", "Our DFT code, HSE06 single point with band energies (12 atoms, 3×3×3 k-mesh, bands at 3 k-points): 71 s on 16 vCPUs (Intel Xeon).", "Our DFT code, r²SCAN DFPT Γ-point phonons, permittivity and Born charges with their ground state (12 atoms, 32 k-points, further k-points of its own for the field's response): 58 s on 16 vCPUs (Intel Xeon).", "pydefect, finite-size charge corrections, 22 runs: 1 to 2 s each on 4 vCPUs (AMD EPYC), summing to 43 s.", "Its runs, timed or not, include those on the perfect crystal, and any on an element, but not those behind its hull of competing phases."]}}